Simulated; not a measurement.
{"formula": "Y4Al3", "space_group": "P6/mmm", "property": "relaxed structure and formation energy", "method": {"name": "r²SCAN", "program": "dft", "known_error": "On alloys and other crystals with few anions or none in our tests, it missed measured formation enthalpies by 0.05 eV per atom and volumes by 1.5% on average. Its competing phases and elements may have used any of our builds. Put on one zero, their energies agreed within 0.13 meV per atom in nine of ten, but about one magnetic run in fifty ended in another state."}, "notes": ["A learned potential took the relaxation's first steps, and DFT finished it. No distortion of lower symmetry was looked for, except any that an order of spins or orbitals brings, so the crystal may be unstable against one.", "The hull is built from a list of measured and predicted phases of these elements, in the same method. Most of those were relaxed by a learned potential and then loosely by DFT, which in a few left the potential's cell as it was.", "In our tests the cohesive energies of 22 transition metals missed by 0.4 eV per atom on average, and a compound carries its elements' errors in proportion.", "The states at the Fermi level are averaged over about 0.1 eV.", "A label such as Y1 counts that element's sites, in the structure's order.", "The formation energy is relative to hcp Y (ferromagnetic in r²SCAN, unlike the real metal; the moments lower that metal by about 40 meV per Y atom) and fcc Al.", "Our list of phases has no other structure of this formula, so none was compared."], "caution": "Some of these results are doubtful; see the notes after them.", "values": {"formation_energy_eV_per_atom": -0.318, "energy_above_hull_meV_per_atom": 105, "cohesive_energy_eV_per_atom": 4.21, "band_gap_eV": 0.0, "states_at_fermi_level_per_eV_per_atom": 0.71, "unenhanced_sommerfeld_coefficient_mJ_per_K2_per_mol_of_atoms": 1.67, "density_g_per_cm3": 4.23, "volume_Å3_per_atom": 24.47, "magnetic_order": "antiferromagnetic", "kind_of_order_is_decided_in_this_method": false, "net_moment_μB_per_formula_unit": 0.0, "dimensions_of_bonding": 3, "is_polar": false, "nearest_neighbours_Å": {"Y–Y": 2.82, "Al–Al": 2.87}, "neighbours": {"Y1": "9 Y (3 at 3.32 and 6 at 3.68 Å) and 6 Al at 3.43 Å", "Y2": "8 Y (1 at 2.82, 1 at 3.18 and 6 at 3.68 Å) and 6 Al at 3.20 Å", "Al": "4 Al at 2.87 Å and 8 Y (4 at 3.20 and 4 at 3.43 Å) [icosahedron]"}, "lowest_mixture_of_other_formulas": [{"formula": "Y3Al2", "space_group": "I4/mcm", "share_of_atoms": 0.714, "formation_energy_eV_per_atom": -0.4, "structure_is_by_analogy": true}, {"formula": "YAl", "space_group": "Pbcm", "share_of_atoms": 0.286, "formation_energy_eV_per_atom": -0.479, "structure_is_by_analogy": true}], "energy_above_that_mixture_meV_per_atom": 105}, "structure": {"cell": {"a": 5.743, "c": 5.996}, "sites": [["Y", "2c", "1/3", "2/3", 0], ["Y", "2e", 0, 0, 0.2648], ["Al", "3g", 0.5, 0, 0.5]], "relaxed_in": "r²SCAN", "before_relaxation": {"source": "a calculated one from the Alexandria database", "space_group": "P6/mmm", "cell": {"a": 5.749, "c": 5.996}, "sites": [["Y", "2c", "1/3", "2/3", 0], ["Y", "2e", 0, 0, 0.263], ["Al", "3g", 0.5, 0, 0.5]]}}, "notes_on_the_results": {"notes": ["The magnetic order is undecided, since the lowest states are too close to rank with confidence. DFT often gives a metal weak moments that the real one lacks, so this one's may not be real."]}, "run_times": {"relaxation_and_ground_state": ["The learned potential PET-MAD, first guess at the structure, which DFT may not use (7 atoms): 17 s on 4 vCPUs (AMD EPYC).", "r²SCAN single point, 9 runs: from 6 s (7 atoms, 6×6×6 k-mesh, light settings) to 69 s (7 atoms, 10×10×10 k-mesh, spin-polarised) on 4 vCPUs, summing to 3.5 min.", "r²SCAN single point, 7 runs (spin-polarised): from 8 s (14 atoms, 108 k-points, light settings) to 78 s (28 atoms, 72 k-points, light settings) on 16 vCPUs (Intel Xeon), summing to 2.9 min.", "r²SCAN relaxation, 3 runs (spin-polarised): from 11 s (7 atoms, 294 k-points, 6 steps) to 23 s (7 atoms, 10×10×10 k-mesh, 4 steps) on 16 vCPUs (Intel Xeon), summing to 50 s.", "r²SCAN single point with band energies (14 atoms, 500 k-points, bands at 139 k-points, spin-polarised): 50 s on 16 vCPUs (Intel Xeon).", "Together these used 88 vCPU-minutes."]}}